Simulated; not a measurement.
{"formula": "Gd5Y3O12", "space_group": "I2_12_12_1", "property": "phonon spectrum", "method": {"name": "harmonic phonons by finite displacements in r²SCAN", "program": "The DFT code for the forces and phonopy 4.13 for the interpolation, with our own scripts for the force constants and sums", "known_error": "In our tests of r²SCAN on magnetic insulators, mostly with a U, the highest optical frequency at Γ, without any longitudinal shift, was typically 1% from the measured one and at worst 35% (17 crystals), and the entropy, which lacks the spins' part, up to 22% too low (4)."}, "notes": ["The force constants are from frozen waves at 5 distinct wavevectors, on a superlattice that is at least 18 Å across.", "The LO–TO splitting is from Born charges and ε∞ found by perturbation theory with PBEsol, on the crystal as relaxed in PBEsol, so the longitudinal modes and the highest frequency are less sure than the rest.", "The optical frequencies at Γ are without the shift of the longitudinal modes.", "The sums over the modes are given whether or not the crystal survives to each temperature, and leave out anharmonicity, thermal expansion and the spins' part.", "The forces are those of its calculated ferrimagnetic order at 0 K.", "An instability between the calculated wavevectors could be missed, as could a weak one to a uniform strain.", "The Debye temperature is that of a Debye spectrum with the same mean frequency, and can lie far from the usual one, which rests on the sound waves.", "The dispersion's lines are in the reciprocal axes of the conventional cell, and run from Γ up to the wave that doubles the primitive cell. A point with * is interpolated, which is least sure for the lowest branches, and can make a real mode imaginary. At ζ = 0 the longitudinal modes have their shift for that direction. Only the lowest and the highest modes are listed, and … stands for the rest.", "Wavevectors q are in the reciprocal axes of the conventional cell.", "The remaining notes are on the crystal's structure and ground state.", "The gap in r²SCAN is typically 20 to 30% too narrow, by our tests.", "r²SCAN can choose the wrong magnetic order, or give one to a crystal that really has none."], "caution": "The crystal's structure or ground state is in some doubt; see the notes after the results.", "values": {"has_imaginary_modes": false, "highest_frequency_cm-1": 591, "optical_frequencies_at_gamma_cm-1": [95, 96, 96, 98, 98, 100, 103, 103, 103, 104, 109, 114, 123, 130, 130, 131, 131, 134, 134, 139, 141, 144, 145, 145, 152, 161, 162, 168, 168, 172, 178, 183, 188, 190, 197, 201, 204, 211, 214, 215, 223, 225, 249, 254, 257, 275, 275, 275, 294, 297, 300, 300, 301, 303, 305, 308, 309, 310, 312, 312, 314, 314, 316, 328, 331, 331, 334, 335, 335, 336, 337, 341, 342, 343, 345, 358, 360, 361, 362, 363, 372, 373, 374, 375, 381, 390, 390, 391, 400, 413, 413, 414, 417, 432, 433, 436, 442, 443, 444, 457, 457, 459, 498, 510, 512, 513, 541, 543, 544, 549, 556, 558, 570, 572, 573, 575, 575], "highest_longitudinal_frequency_at_gamma_cm-1": 584, "frequencies_at_zone_boundary_cm-1": {"q = (1/2, 0, 1/2)": [56, 59, 69, 71, 83, 88, 96, 97, 102, 104, 104, 105, 112, 112, 115, 120, 122, 124, 124, 126, 130, 132, 136, 137, 142, 143, 149, 149, 154, 154, 157, 162, 174, 178, 185, 190, 194, 194, 206, 213, 221, 223, 228, 233, 234, 237, 243, 247, 274, 275, 284, 286, 288, 288, 291, 293, 295, 296, 304, 306, 308, 309, 311, 312, 322, 323, 329, 329, 333, 334, 339, 340, 341, 343, 351, 353, 355, 356, 362, 362, 367, 368, 372, 373, 376, 377, 384, 384, 386, 391, 392, 395, 415, 416, 430, 430, 437, 438, 441, 443, 448, 453, 455, 455, 507, 508, 516, 518, 533, 534, 547, 549, 556, 557, 561, 561, 579, 580, 584, 587], "q = (0, 1/2, 1/2)": [57, 58, 69, 70, 84, 86, 98, 100, 100, 102, 105, 105, 113, 114, 115, 118, 121, 123, 127, 128, 130, 132, 134, 136, 141, 145, 145, 146, 155, 158, 158, 164, 174, 178, 184, 187, 193, 197, 206, 214, 217, 228, 229, 231, 233, 241, 241, 243, 275, 277, 284, 284, 289, 290, 291, 293, 295, 296, 304, 306, 308, 309, 311, 313, 320, 321, 329, 329, 330, 334, 338, 340, 342, 342, 352, 355, 356, 357, 362, 362, 365, 367, 373, 374, 374, 377, 385, 386, 388, 388, 393, 393, 415, 416, 429, 430, 438, 439, 440, 443, 451, 451, 453, 455, 507, 507, 517, 518, 534, 535, 546, 546, 556, 557, 562, 563, 578, 578, 587, 587], "q = (1/2, 1/2, 0)": [57, 58, 69, 71, 84, 86, 97, 98, 102, 104, 105, 108, 112, 112, 116, 116, 123, 124, 125, 127, 130, 132, 135, 137, 139, 140, 141, 145, 156, 157, 162, 169, 173, 183, 185, 190, 193, 196, 202, 214, 218, 220, 229, 229, 239, 239, 242, 246, 275, 275, 284, 286, 288, 289, 290, 290, 296, 296, 306, 308, 308, 309, 310, 313, 320, 322, 328, 329, 334, 335, 339, 341, 341, 341, 354, 354, 355, 356, 360, 363, 367, 368, 373, 376, 376, 378, 384, 384, 386, 387, 391, 393, 415, 417, 430, 430, 438, 439, 442, 442, 450, 451, 453, 456, 506, 507, 518, 519, 533, 534, 547, 548, 554, 555, 562, 564, 578, 578, 586, 588], "q = (0, 0, 1)": [77, 80, 81, 82, 83, 91, 93, 93, 96, 96, 96, 100, 100, 102, 103, 111, 113, 115, 117, 119, 136, 141, 142, 142, 143, 151, 155, 155, 161, 163, 166, 167, 175, 175, 178, 191, 198, 200, 200, 209, 211, 212, 224, 226, 240, 243, 244, 247, 265, 271, 275, 276, 278, 280, 285, 289, 289, 299, 303, 303, 304, 307, 312, 315, 317, 320, 320, 330, 330, 331, 342, 342, 342, 349, 351, 353, 354, 355, 356, 366, 370, 370, 373, 376, 378, 380, 386, 390, 392, 400, 403, 404, 404, 404, 426, 429, 441, 443, 445, 446, 447, 448, 454, 459, 502, 502, 503, 539, 541, 542, 544, 548, 549, 551, 566, 568, 570, 587, 587, 591]}, "dispersion_cm-1": {"(ζ, 0, 0)": {"ζ = 0": [0, 0, 0, 95, 96, 96, 98, 98, 100, 103, 103, 103, 104, 109, 114, 123, 130, 130, "…", 572, 573, 575, 575, 580], "ζ = 1/2*": [48, 49, 84, 88, 88, 89, 92, 95, 95, 100, 104, 105, 106, 111, 113, "…", 571, 572, 582, 584, 586], "ζ = 1": [77, 80, 81, 82, 83, 91, 93, 93, 96, 96, 97, 100, 100, 102, 103, "…", 568, 570, 587, 587, 591]}, "(0, ζ, 0)": {"ζ = 0": [0, 0, 0, 95, 96, 96, 98, 99, 100, 103, 103, 103, 104, 109, 114, 123, 130, 130, "…", 572, 573, 575, 575, 584], "ζ = 1/2*": [48, 49, 84, 87, 87, 92, 92, 93, 98, 99, 104, 104, 107, 107, 112, 120, "…", 569, 573, 580, 586, 589], "ζ = 1": [77, 80, 81, 82, 83, 91, 93, 93, 96, 96, 97, 100, 100, 102, 103, "…", 568, 570, 587, 587, 591]}, "(0, 0, ζ)": {"ζ = 0": [0, 0, 0, 95, 96, 96, 98, 98, 100, 103, 103, 103, 104, 109, 114, 123, 130, 130, "…", 572, 573, 574, 575, 582], "ζ = 1/2*": [48, 49, 84, 87, 88, 91, 94, 95, 95, 98, 104, 104, 107, 109, 114, "…", 570, 572, 580, 586, 587], "ζ = 1": [77, 80, 81, 82, 83, 91, 93, 93, 96, 96, 97, 100, 100, 102, 103, "…", 568, 570, 587, 587, 591]}}, "density_of_states": {"bin_width_cm-1": 40, "percent_of_modes": [0, 3, 10, 11, 7, 6, 4, 13, 11, 11, 5, 5, 3, 5, 5]}, "mean_frequency_cm-1": 299, "mean_frequency_by_element_cm-1": {"Gd": 146, "Y": 192, "O": 390}, "debye_temperature_of_the_mean_frequency_K": 574, "widest_gap_cm-1": 39, "branch_groups": [{"branches": 48, "range_cm-1": [0, 257], "kinetic_energy_percent": {"Gd": 60, "Y": 34}}, {"branches": 56, "range_cm-1": [265, 459], "kinetic_energy_percent": {"O": 95}}, {"branches": 16, "range_cm-1": [498, 591], "kinetic_energy_percent": {"O": 96}}], "zero_point_energy_meV_per_atom": 55.7, "vibrational_free_energy_meV_per_atom": {"50 K": 55, "100 K": 54, "200 K": 43, "298 K": 25, "600 K": -71, "1000 K": -254}, "vibrational_entropy_J_per_K_mol_atoms": {"50 K": 1.4, "100 K": 5.4, "200 K": 14.4, "298 K": 22.0, "600 K": 37.6, "1000 K": 49.9}, "isochoric_heat_capacity_J_per_K_mol_atoms": {"50 K": 3.3, "100 K": 8.9, "200 K": 17.0, "298 K": 20.5, "600 K": 23.7, "1000 K": 24.5}, "isochoric_specific_heat_at_298_K_J_per_g_K": 0.33, "mean_on_site_force_constant_N_per_m": {"Gd": 244, "Y": 228, "O": 154}, "rms_displacement_along_one_axis_at_298_K_Å": {"Gd": 0.063, "Y": 0.065, "O": 0.077}, "rms_displacement_along_one_axis_at_0_K_Å": {"Gd": 0.03, "Y": 0.034, "O": 0.055}, "rms_displacement_by_axis_at_298_K_Å": {"Gd": {"a": 0.063, "b": 0.063, "c": 0.063}, "Y": {"a": 0.065, "b": 0.065, "c": 0.065}, "O": {"a": 0.077, "b": 0.077, "c": 0.077}}}, "structure": {"cell": {"a": 10.723, "b": 10.728, "c": 10.736}, "sites": [["Gd", "4a", 0.0322, 0, 0.25], ["Gd", "4b", 0.25, 0.4686, 0], ["Gd", "4b", 0.25, 0.9676, 0], ["Gd", "4c", 0, 0.25, 0.0316], ["Gd", "4c", 0, 0.25, 0.5331], ["Y", "4a", 0.5329, 0, 0.25], ["Y", "8d", 0.2488, 0.2498, 0.7507], ["O", "8d", 0.1088, 0.3497, 0.8779], ["O", "8d", 0.1113, 0.1528, 0.3788], ["O", "8d", 0.1195, 0.1092, 0.6536], ["O", "8d", 0.1216, 0.3893, 0.1522], ["O", "8d", 0.1518, 0.3792, 0.6122], ["O", "8d", 0.1525, 0.1214, 0.1103]], "relaxed_in": "r²SCAN", "starting_structure": "a calculated one from the Materials Project"}, "ground_state": {"method": "r²SCAN", "program": "dft", "energy_above_hull_meV_per_atom": 0, "magnetic_order": "ferrimagnetic", "kind_of_order_is_decided_in_this_method": false}, "notes_on_the_results": {"notes": ["The zone's boundary is listed only where a wave doubles the cell. The softest mode there has 75% of its kinetic energy on Gd, 13% on Y and 11% on O. Gd moves furthest.", "The remaining notes are on the crystal's structure and ground state.", "The magnetic order is undecided, since the lowest states are too close to rank with confidence."]}, "run_times": {"this_property": ["r²SCAN single point, 280 runs (spin-polarised): from 53 s (40 atoms, 32 k-points) to 4.8 min (80 atoms, 16 k-points) on 16 vCPUs (AMD EPYC), summing to 12 h.", "PBEsol single point, 2 runs (40 atoms, spin-polarised): 32 s (3×3×3 k-mesh) and 53 s (72 k-points) on 16 vCPUs (AMD EPYC).", "PBEsol relaxation (40 atoms, 3×3×3 k-mesh, spin-polarised, 6 steps): 48 s on 16 vCPUs (AMD EPYC).", "PBEsol single point with band energies, 3 runs (40 atoms, 72 k-points, spin-polarised): from 69 s (bands at 15 k-points) to 99 s (bands at 39 k-points) on 16 vCPUs (AMD EPYC), summing to 4.3 min.", "PBEsol DFPT permittivity and Born charges with their ground state (40 atoms, 3×3×3 k-mesh, spin-polarised): 17 min on 16 vCPUs (AMD EPYC).", "phonopy, phonon spectrum and thermal properties from given force constants (40 atoms): 10 s on 4 vCPUs (AMD EPYC).", "phonopy, phonon density of states from given force constants (40 atoms): 4 s on 4 vCPUs (AMD EPYC).", "phonopy, phonon dispersion from given force constants (40 atoms): 3 s on 4 vCPUs (AMD EPYC).", "Together these used 198 vCPU-hours."]}}